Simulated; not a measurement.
{"formula": "BaPd2Bi2", "space_group": "I4/mmm", "property": "plasma frequency and Fermi velocity", "method": {"name": "r²SCAN+rVV10", "program": "The DFT code and BoltzTraP2 26.3.1", "known_error": "In our tests on 28 metals, its plasma frequencies missed the measured ones by 13% in the median and were mostly too high, most of all in the magnets Fe and FeSn, at 1.7 and 2.6 times the measured."}, "notes": ["BoltzTraP2 interpolated the bands from 153 irreducible k-points. The sums over the Fermi surface are at 300 K, without spin–orbit coupling. The plasma frequency is Drude's, unscreened. All electrons are taken to have one mean free path λ, which isn't calculated. Correlations that make electrons heavier are left out."], "caution": "The crystal's structure or ground state is in some doubt; see the notes after the results.", "values": {"plasma_frequency_eV": 4.4, "rms_fermi_velocity_1e5_m_per_s": 7.18, "resistivity_times_mean_free_path_1e-16_ohm_m2": 18.4, "lowest_plasma_frequency_eV": 4.35, "highest_plasma_frequency_eV": 4.51, "resistivity_times_mean_free_path_along_best_axis_1e-16_ohm_m2": 18.0, "resistivity_times_mean_free_path_along_worst_axis_1e-16_ohm_m2": 18.6}, "structure": {"cell": {"a": 4.853, "c": 11.356}, "sites": [["Ba", "2a", 0, 0, 0], ["Pd", "4d", 0, 0.5, 0.25], ["Bi", "4e", 0, 0, 0.3622]], "relaxed_in": "r²SCAN+rVV10", "starting_structure": "a calculated one from the Alexandria database"}, "ground_state": {"method": "r²SCAN+rVV10", "program": "dft", "energy_above_hull_meV_per_atom": 40, "magnetic_order": "none"}, "notes_on_the_results": {"notes": ["The plasma frequency is 4.35 eV in the ab plane and 4.51 along c, with a root mean square of 4.40. On their own k-mesh, these sums have 0.38 states per eV and atom at the Fermi level.", "The resistivity times λ is 18.6 × 10⁻¹⁶ Ω m² in the ab plane and 18.0 along c, with a harmonic mean of 18.4.", "The remaining notes are on the crystal's structure and ground state.", "The crystal lies 40 meV per atom above another structure of this formula, one from the Materials Project in space group P2_1/m."]}, "run_times": {"this_property": ["r²SCAN+rVV10 single point with band energies, 2 runs (5 atoms, 400 k-points): 15 s (bands at 153 k-points) and 21 s (bands at 65 k-points) on 4 vCPUs.", "r²SCAN+rVV10 single point with band energies (5 atoms, 400 k-points, bands at 320 k-points): 25 s on 16 vCPUs (Intel Xeon).", "BoltzTraP2, band interpolation and Boltzmann transport, 2 runs (5 atoms, 4 bands): 6 s (153 irreducible k-points) and 7 s (65 irreducible k-points) on 4 vCPUs (Intel Xeon).", "Together these used 9.9 vCPU-minutes."]}}